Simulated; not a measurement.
{"subject": "Diffusion of one Cu adatom on Cu(111) with Ru in a quarter of its top layer", "series": ["Adatoms on Cu(111) with Ru in a quarter of its top layer, in which the adatom changes", "Cu adatoms on Cu(111), with a solute in a quarter of its top layer, in which the solute changes"], "substrate": "The cell has Cu₆₀Ru₄ and one adatom, in 10.08 × 10.08 Å at 60°, and is 21.7 Å high. It was cut from the fcc crystal (a = 3.564 Å in PBEsol), with close-packed rows along x, and its lowest 32 atoms are held. The added element's arrangement is a chosen model, p(2×2), and wasn't compared with others, such as mixed, clustered or misfitted ones. The clean slab was relaxed in each semilocal method, also from one random shake, which found nothing lower by over 0.02 eV. No other reconstruction was tried, whatever the real face does.", "method": {"PBEsol": "Plane-wave PAW in the DFT code, with a cutoff of 420 eV (the middle of a smooth one), 3 × 3 k-points centred on Γ, Gaussian smearing of 0.15 eV extrapolated to zero, and a dipole correction. Sites and saddles were run without spin, unless a test of each found a lower magnetic state. Each site and saddle is converged to 0.03 eV/Å on DFT's own forces, and each saddle's DFT curvature along its path is negative or nearly zero, unless a doubt says otherwise. Forces had an SCF tolerance of 1e-6 eV an atom, which is looser than the default. Each energy had the default, and the program's search for lower electronic states. In a magnetic slab that search keeps the order of the slab's moments.", "r²SCAN+rVV10": "Converged in the same way at its own lattice constant (-0.1%), with a cutoff of 450 eV. PBEsol's points didn't give its barriers, so it had a search of its own, from those paths.", "RPBE": "Converged in the same way at its own lattice constant (+3.1%), with a cutoff of 420 eV. Its points began at PBEsol's, and it had no search of its own for other sites or paths.", "search": "The learned potential PET-MAD-S v1.6.0, corrected to this case's 16 PBEsol points, proposed the structures. From 10 unlike places it found 4 sites and traced 5 paths between sites, and 6 exchanges with one surface atom, of which DFT followed the lowest if it came within about 0.6 eV of the hops. Every energy here is DFT's, but which sites a saddle joins, and the stability of each point in other directions, rest on that corrected potential. An exchange that DFT didn't follow can still end far below the adatom's lowest site.", "left_out": "The energies have no zero-point or thermal part, and no spin–orbit coupling. The cell is neutral, and the surface has no defects but those named."}, "known_errors": ["No measurement on a strained, capped, alloyed or partly covered metal was compared. Against 87 measured barriers on flat faces, mostly of metals, r²SCAN+rVV10's median error is 26% (0.08 eV), more often too high than too low, which misses our mark of 20%. Between cases that share an adatom or a substrate and differ by over 0.1 eV, it has the right order in 169 of 186 pairs, with a mean error of 47% of the mean difference. The measurements have errors too, and those of different laboratories sometimes differ severalfold. On the 67 that all three have, the median errors are 25% in r²SCAN+rVV10, 26% in PBEsol and 19% in RPBE.", "Against 26 measured adsorption energies of metal atoms, nearly all on metals, r²SCAN+rVV10's median error is 26% (0.53 eV; always guessing the measured median gives 15%), and it binds too strongly in 21. That misses our mark of 10%.", "A harder search from other starts, begun on another potential, was made for 24 random cases of this sort. It changed none of 31 barriers by over 0.03 eV, and 2 more had a value in only one of the searches. Rearranged structures are only met by chance, and it met one over 0.1 eV below the usual search's lowest in 1 of those cases. In one its lowest site was 1.6 eV (20%) higher.", "In 15 random cases on flat metals, two more layers with a finer k-mesh and more vacuum changed barriers by a mean of 0.01 eV (2% of their mean size) and at most 0.03 eV, and adsorption energies by a mean of 0.04 eV (1% or less of their mean size) and at most 0.14 eV. In 1 case the larger cell gave no barrier. In one more the two cells' lowest sites were unlike structures, 2.8 eV apart.", "In 11 random cases on flat metals, a wider cell changed barriers by a mean of 0.01 eV (3% of their mean size) and at most 0.07 eV, and adsorption energies by a mean of 0.04 eV (1% of their mean size) and at most 0.11 eV. In one more the two cells' lowest sites were unlike structures, 1.1 eV apart."], "meanings": "An adsorption energy is from the clean slab and the free atom, and is negative where the atom binds. A barrier for hopping is the highest saddle on the lowest route that was found from the adatom's lowest site to a copy of it, less that site's energy. A structure counts as rearranged, and not as a site, if an atom of the slab has left its place, or if the adatom lies over 2 Å below where it would touch the slab from above (by covalent radii).", "doubts": ["Some of these results are doubtful; see the notes after them."], "energies_eV": {"barrier for hopping, in the easiest direction": {"PBEsol": 0.138, "r²SCAN+rVV10": 0.083, "RPBE": 0.165}, "adsorption energy": {"PBEsol": -3.238, "r²SCAN+rVV10": -3.235, "RPBE": -2.446}}, "agreement_between_methods": ["The barrier for hopping spans 0.082 eV among these 3 methods, or 64% of their mean size.", "The adsorption energy spans 0.792 eV among these 3 methods, or 27% of their mean size.", "They agree on the sign of each energy that more than one of them gives."], "rates_per_second": {"about": "At 25, 100, 250 and 400 °C, for crossing one copy of that saddle from the site that its barrier counts from, by transition-state theory with no tunnelling or recrossing. Every method takes PBEsol's prefactors, which treat the adatom alone, on a held slab, as a quantum harmonic oscillator. The prefactors haven't been checked against measurements, and an error of 0.1 eV in a barrier changes a rate 49-fold at 25 °C and 5.6-fold at 400 °C.", "hopping, in the easiest direction": {"prefactor": "2.4e12, 2.4e12, 2.4e12, 2.4e12 (from vibrations of 2.5, 2.8 and 6.0 THz at the site, and 3.1 and 5.8 THz across the saddle)", "note": "The barrier is under 3 kT from 100 °C in r²SCAN+rVV10, and from 400 °C in PBEsol and RPBE. The motion is then no longer by separate hops, and the rate is only a scale.", "PBEsol": "1.1e10, 3.3e10, 1.1e11, 2.2e11", "r²SCAN+rVV10": "9.7e10, 1.8e11, 3.9e11, 5.8e11", "RPBE": "4.0e9, 1.4e10, 6.3e10, 1.4e11", "fastest_over_slowest": "24, 13, 6.2, 4.1"}}, "routes_in_PBEsol": {"barrier for hopping, in the easiest direction": "Routes of this height span the whole plane. On the corrected potential one of them has 4 moves, of 1.5, 1.5, 1.5 and 1.5 Å, and advances by (-5.0, 0.0) Å."}, "sites_and_saddles_in_PBEsol": {"lowest site": {"place": "an hcp hollow (above an atom of the second layer)", "nearest_neighbours_A": "2 Cu at 2.38, 1 Ru at 2.39", "height_over_the_clean_slab's_outermost_atom_A": 1.87, "most_displaced_atom_of_the_slab": "Cu, by 0.03 Å", "adatom's_Bader_charge_e": 0.09, "adatom's_Hirshfeld_moment_muB": 0.0, "change_in_the_work_function_eV": -0.42, "atoms_around_the_adatom_A": "Cu 0.00 0.00 0.00; Cu 0.01 -1.48 -1.87; Cu 1.29 0.73 -1.87; Ru -1.28 0.74 -1.88; Cu 2.52 -1.45 -1.85; Cu -2.52 -1.45 -1.85; Cu 0.00 2.91 -1.85; Cu 0.00 0.00 -3.94"}, "saddle of the hop": {"energy_over_the_lowest_site_eV": 0.138, "place": "an fcc hollow (above no atom of the second layer)", "nearest_neighbours_A": "2 Cu at 2.32, 1 Cu at 2.40", "height_over_the_clean_slab's_outermost_atom_A": 1.75, "most_displaced_atom_of_the_slab": "Cu, by 0.10 Å", "adatom's_Bader_charge_e": 0.09, "adatom's_Hirshfeld_moment_muB": 0.0, "change_in_the_work_function_eV": -0.41, "adatom's_rough_share_of_the_motion_along_the_path": 0.81, "atoms_around_the_adatom_A": "Cu 0.00 0.00 0.00; Cu 0.17 1.43 -1.82; Cu -1.15 -0.86 -1.82; Cu 1.42 -0.82 -1.74; Ru -2.34 1.35 -1.70; Ru 2.68 1.36 -1.74; Ru 0.16 -3.01 -1.74; Cu -1.11 0.64 -3.83; Cu -1.12 3.56 -1.76; Cu -3.65 -0.82 -1.76; Cu 1.42 0.64 -3.83; Cu 0.16 -1.55 -3.83"}}, "in_the_other_searches": {"r²SCAN+rVV10": {"lowest site": {"place": "an hcp hollow (above an atom of the second layer)", "nearest_neighbours_A": "2 Cu at 2.36, 1 Ru at 2.45", "size_of_the_adatom's_moment_muB": 0.09}, "saddle of the easiest hop": {"place": "a bridge", "nearest_neighbours_A": "1 Cu at 2.32, 1 Ru at 2.37", "size_of_the_adatom's_moment_muB": 0.09}}}, "clean_surface": {"work_function_eV": {"PBEsol": 5.05, "r²SCAN+rVV10": 4.98, "RPBE": 4.72}, "top_layer's_d_band_centre_from_the_Fermi_level_eV": {"PBEsol": {"Cu": -2.46, "Ru": -1.03}}, "largest_Hirshfeld_moment_of_an_atom_muB": {"PBEsol": 0.0, "r²SCAN+rVV10": 1.51, "RPBE": 1.06}}, "free_atom": {"moment_muB": {"PBEsol": 1.0, "r²SCAN+rVV10": 1.0, "RPBE": 1.0}}, "notes_on_the_results": {"doubts": ["The clean slab is magnetic in r²SCAN+rVV10 (up to 1.51 μB on an atom) and RPBE (up to 1.06 μB on an atom), but not in PBEsol. That magnetism may be an error of the functional, which its values then carry."]}, "run_times": ["r²SCAN+rVV10 relaxation of a bulk metal in the DFT code (1 atoms): 8 s on 8 vCPUs (AMD EPYC).", "r²SCAN+rVV10 relaxation of a clean slab (64 atoms): 761 s on 16 vCPUs (AMD EPYC).", "PBEsol relaxation of a bulk metal in the DFT code (1 atoms): 7 s on 8 vCPUs (AMD EPYC).", "PBEsol relaxation of a clean slab, 2 runs (64 atoms): 64 to 270 s each on 16 vCPUs (AMD EPYC).", "search for sites and paths on the learned potential PET-MAD-S v1.6.0 (65 atoms): 431 s on 8 vCPUs (AMD EPYC).", "PBEsol single points that steer the search in the DFT code, 2 runs (65 atoms): 101 to 112 s each on 16 vCPUs (AMD EPYC).", "search for sites and paths on the learned potential PET-MAD-S v1.6.0, corrected to the DFT points so far, 7 runs (65 atoms): 154 to 620 s each on 8 vCPUs (AMD EPYC, Intel Xeon).", "PBEsol points that settle a minimum, and its search for lower states, in the DFT code, 2 runs (65 atoms): 302 to 304 s each on 16 vCPUs (AMD EPYC).", "PBEsol points that settle a saddle, and its search for lower states, in the DFT code, 3 runs (65 atoms): 365 to 387 s each on 16 vCPUs (AMD EPYC).", "PBEsol single point of a clean slab, with the search for lower states, in the DFT code (64 atoms): 280 s on 16 vCPUs (AMD EPYC).", "PBEsol states of a free atom in the DFT code (1 atoms): 11 s on 8 vCPUs (AMD EPYC).", "PBEsol single points for the adatom's vibrations in the DFT code, 2 runs (65 atoms): 123 to 179 s each on 16 vCPUs (AMD EPYC).", "r²SCAN+rVV10 single point of a clean slab, with the search for lower states, in the DFT code (64 atoms): 885 s on 16 vCPUs (AMD EPYC).", "r²SCAN+rVV10 states of a free atom in the DFT code (1 atoms): 31 s on 8 vCPUs (AMD EPYC).", "r²SCAN+rVV10 points that settle a minimum, and its search for lower states, in the DFT code, 2 runs (65 atoms): 828 to 943 s each on 16 vCPUs (AMD EPYC).", "r²SCAN+rVV10 points that settle a saddle, and its search for lower states, in the DFT code, 3 runs (65 atoms): 723 to 1,422 s each on 16 vCPUs (AMD EPYC).", "r²SCAN+rVV10 single points that steer the search in the DFT code, 2 runs (65 atoms): 106 to 178 s each on 16 vCPUs (AMD EPYC).", "RPBE relaxation of a bulk metal in the DFT code (1 atoms): 6 s on 8 vCPUs (AMD EPYC).", "RPBE relaxation of a clean slab, 2 runs (64 atoms): 58 to 829 s each on 16 vCPUs (AMD EPYC).", "RPBE single point of a clean slab, with the search for lower states, in the DFT code (64 atoms): 808 s on 16 vCPUs (AMD EPYC).", "RPBE states of a free atom in the DFT code (1 atoms): 11 s on 8 vCPUs (AMD EPYC).", "RPBE points that settle a minimum, and its search for lower states, in the DFT code, 2 runs (65 atoms): 793 to 1,040 s each on 16 vCPUs (AMD EPYC, Intel Xeon).", "RPBE points that settle a saddle, and its search for lower states, in the DFT code, 2 runs (65 atoms): 755 to 817 s each on 16 vCPUs (AMD EPYC)."]}